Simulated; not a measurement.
{"fragment": "SiH2Cl", "formula": "SiH2Cl", "covered_by": "Cl*, 11 in the cell, or 9.5 a nm²", "face": "NiSi₂(111)", "about": "Part of a network of reactions for the thermal atomic layer deposition of NiSi2 on itself. The slab was cut from the crystal at rev-vdW-DF2's lattice (a = 5.437 Å), and is 10.9 Å thick, with its lowest 50% of atoms held and Si outermost. In rev-vdW-DF2 it had the lowest surface energy of 18 endings of 9 low-index faces that aren't polar, each in its smallest cell, at chemical potentials midway between those of the film's equilibria with its two neighbouring solids. In rev-vdW-DF2's tests of this slab with Cl, CO and an adatom, a finer k-mesh than the energies' moved an energy of adsorption by up to 0.02 eV (2.5%), a wider cell (where the site was the same) by 0.009 eV (1.1%), and more held layers by 0.01 eV (1.2%), where the percentages are of those energies' mean size.", "method": "Plane-wave PAW DFT in our DFT code. rev-vdW-DF2 made the structures and vibrations, from starts that learned potentials proposed, and r²SCAN+rVV10, optB88-vdW and RPBE are single points on those structures. optB88-vdW is close kin to rev-vdW-DF2, so their agreement shows little. RPBE has no dispersion, so it binds large fragments too weakly, to the slab and to each other. A star marks what is adsorbed. Energies are electronic, with no zero-point energy unless they say so. PET-MAD ran with D3 dispersion. The slab is Ni36Si72, with its lowest 54 atoms held, in a cell of 1.15 nm² by 27.5 Å, with a dipole correction. Its k-mesh is 2×2 shifted for structures and 3×3 shifted for energies, which are extrapolated from a Gaussian smearing of 0.2 eV. Each energy had a search for lower electronic states. rev-vdW-DF2's also tested for a magnet, and the other methods have spin only where it found one. In a bond or a structure the slab's atoms are marked (s) and the layer's (l), and z is from the slab's highest atom under the layer alone. Atoms count as bonded within 1.22 times the sum of their covalent radii plus 0.1 Å, and hollows of different stacking aren't told apart. Wavenumbers are with the slab held still, so by the reduced mass the stretch of a bond to one of its atoms is too low, by up to about half where that atom is much the lighter. The layer is held still too, so the stretch of a heavy atom's bond to one of its light atoms can be several times too low. The layer's copies are spectators, and whatever the equation names is added to them. Every structure has that same count, which stay whole on the slab but are arranged anew, and its energy is taken against the layer alone, as its own search arranged it, which needn't be the lowest way. What is added can squeeze the spectators into the rest of a small cell, which can cost more than on a wide face at this coverage. Only a metal atom that is added, bare or in a complex, may bond to spectators, and not if one of its ligands is their like. Any other bond to one counts as another species, and so as another step. Whether such a layer would form, or last at a process's temperature, isn't tested here.", "the_layer_alone_in_rev-vdW-DF2": {"copies_by_their_bonds": {"Cl to 1 Si": 9, "Cl to 1 Ni and 1 Si": 2}, "it_rebuilds_the_face": "It moves atoms of the slab by up to about 1.1 Å."}, "known_errors": ["Against 9 binding energies of H, O and small molecules on Ru, Rh and Ir, derived from measurements, the mean absolute error was 0.33 eV (29% of the mean size) in rev-vdW-DF2, 0.49 (43%) in r²SCAN+rVV10, 0.33 (29%) in optB88-vdW and 0.29 (25%) in RPBE. In rev-vdW-DF2, all of them were too strong. RPBE's error is mostly that of NH₃ and two alkanes, which it binds too weakly or not at all. In rev-vdW-DF2, 7 differences between them of over 0.2 eV (0.61 on average) were 25% off, and 100% had the right sign. So rev-vdW-DF2 missed our pass mark (0.2 eV and 25%, with differences under 50% off and 85% right in sign). Trends between faces are barely tested. No measured case had a halogen, a precursor or a large ligand, or was on Mo or a compound.", "That check is of clean faces. Among spectators only two values were checked, water's binding among O on Ru and CO's barrier to burning among O on Rh (with 0.44 of a layer, against the measured 0.5), and the mean absolute error was 0.18 eV (20% of the mean size) in rev-vdW-DF2, 0.33 (37%) in r²SCAN+rVV10, 0.18 (21%) in optB88-vdW and 0.27 (30%) in RPBE. These are too few for a pass.", "A lower arrangement may exist. A fragment that is no step's reactant has seldom had such a start.", "Of 161 random states and tops on covered faces, a search twice as long from another seed found one lower by over 0.1 eV for 29 (18%), by 1.12 eV at most, and only a higher one for 25. It found one for 1 of the 2 that had none.", "In 14 random cases with no spin in the narrower cells, VASP's r²SCAN+rVV10 gave the saddles' heights over their two ends within 0.008 eV of this program's on average (1.0% of their mean size), and 0.04 eV at worst."], "search": "The learned potential PET-MAD relaxed 121 starts, and then 64 changes to the lowest. Some were set aside, as a spectator rose out of contact with the slab (35 starts); one of the slab's atoms left its site (7 starts); it bonded to a spectator (6 starts). Another learned potential relaxed the lowest again. DFT relaxed 3 of the proposed structures.", "reaction": "SiH4(g) + HCl(g) → SiH2Cl* + 1.5 H2(g)", "its_energy_eV": {"covered": {"rev-vdW-DF2": -0.24, "r²SCAN+rVV10": -0.21, "optB88-vdW": -0.32, "RPBE": 1.07, "range": "1.39 eV, 302% of their mean size (0.11 eV without RPBE)", "signs": "differ, but only by RPBE's"}, "clean": {"rev-vdW-DF2": -1.52, "r²SCAN+rVV10": -1.64, "optB88-vdW": -1.58, "RPBE": -0.96}}, "rise_from_the_clean_face_eV": {"rev-vdW-DF2": 1.28, "r²SCAN+rVV10": 1.43, "optB88-vdW": 1.27, "RPBE": 2.03, "range": "0.76 eV, 51% of their mean size (0.16 eV without RPBE)", "signs": "agree"}, "in_rev-vdW-DF2": {"bonded": "Si to 1 Si", "bonded_on_the_clean_face": "Si to 1 Si", "bonds_to_the_slab_Å": {"Si1–Si(s)": [2.44]}, "own_bonds_Å": {"Si1–H2": 1.48, "Si1–H3": 1.48, "Si1–Cl4": 2.07}, "bader_charge_e": 0.16, "bader_charges_e": {"Si1": 2.12, "H2": -0.62, "H3": -0.62, "Cl4": -0.73}, "work_function_eV": {"the_layer_alone": 5.68, "with_it": 5.62}, "wavenumbers_cm-1": "61 94 110 167 237 444 519 685 765 867 2228 2256", "to_the_nearest_spectators_Å": ["H2–Cl(l) 2.53", "H3–Cl(l) 2.57", "Si1–Cl(l) 3.24"], "structure_Å": "Si1 0.00 0.00 1.82; H2 -0.53 1.34 2.15; H3 -0.98 -1.07 2.12; Cl4 1.60 -0.32 3.09; Si(s) 0.36 -0.06 -0.59; Cl(l) -1.04 3.71 1.40; Cl(l) -2.57 -2.40 0.60; Cl(l) 2.19 2.06 0.64"}, "notes_on_the_results": {"doubts": ["SiH2Cl*, with the layer, moves an atom of the slab by about 1.09 Å, so it doesn't simply lie on the face as that was cut."]}, "run_times": ["a search for a fragment's layers with the learned potential PET-MAD (126 atoms): 3,204 s on 16 vCPUs (AMD EPYC).", "anneals by molecular dynamics, and relaxations with a learned potential, and not DFT (119 atoms): 71 s on one shared H100.", "relaxations with a learned potential, and not DFT, 2 runs (119 to 123 atoms): 1 s each on one shared H100.", "rev-vdW-DF2 relaxation of a slab in our DFT code, 8 runs (119 to 123 atoms): 56 to 137 s each on 16 vCPUs (AMD EPYC, Intel Xeon).", "rev-vdW-DF2 single point on a slab in our DFT code, with a search for lower electronic states, 3 runs (119 to 123 atoms): 62 to 462 s each on 16 vCPUs (AMD EPYC, Intel Xeon).", "a search for a fragment's poses with the learned potential PET-MAD (112 atoms): 252 s on 16 vCPUs (AMD EPYC).", "a search for a fragment's poses among spectators with the learned potential PET-MAD (123 atoms): 783 s on 16 vCPUs (AMD EPYC).", "r²SCAN+rVV10 single point on a slab in our DFT code, with a search for lower electronic states, 2 runs (119 to 123 atoms): 270 to 275 s each on 16 vCPUs (AMD EPYC, Intel Xeon).", "optB88-vdW single point on a slab in our DFT code, with a search for lower electronic states, 2 runs (119 to 123 atoms): 71 to 90 s each on 16 vCPUs (AMD EPYC).", "RPBE single point on a slab in our DFT code, with a search for lower electronic states, 2 runs (119 to 123 atoms): 66 to 152 s each on 16 vCPUs (AMD EPYC, Intel Xeon).", "rev-vdW-DF2 force constants of an adsorbate by finite differences in our DFT code (123 atoms): 392 s on 16 vCPUs (AMD EPYC)."]}